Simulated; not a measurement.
{"formula": "In3AsSe3", "space_group": "Cm", "property": "large polarons", "method": {"name": "r²SCAN+rVV10, by Fröhlich's model and Feynman's solution of it, from the band masses, the Born charges and the vibrations at Γ, with the response to a field in r²SCAN", "program": "dft", "known_error": "In our tests on six simple semiconductors and halides, the electrons' coupling lay within 20% of the value that follows from measurements in five (listed by Devreese, arXiv:cond-mat/0004497) and was half of it in CuCl (whose measured phonon we took from memory), and holes, edges of d or f bands and compounds of Pb, Bi or Po weren't tested."}, "notes": ["Spin–orbit coupling is left out. Where the edge is made of the p, d or f levels of In or As or Se, it can change a mass severalfold, and the other values change with the mass.", "Masses are in electron masses, at the polar phonons' energy from each band edge, and α is the Fröhlich coupling. The model leaves out short-range forces, which can trap a carrier whatever its α.", "Here k is in the reciprocal vectors of the cell that is given."], "caution": "Some of these results are doubtful; see the notes after them.", "values": {"electron_frohlich_coupling": null, "electron_polaron_binding_meV": null, "electron_polaron_mass_m_e": null, "hole_frohlich_coupling": null, "hole_polaron_binding_meV": null, "hole_polaron_mass_m_e": null, "mean_longitudinal_polar_phonon_meV": null}, "structure": {"cell": {"a": 13.842, "b": 4.151, "c": 7.222, "beta": 100.05}, "sites": [["In", "2a", 0, 0, 0], ["In", "2a", 0.2285, 0, 0.7639], ["In", "2a", 0.488, 0, 0.4961], ["As", "2a", 0.4215, 0, 0.8107], ["Se", "2a", 0.1847, 0, 0.0887], ["Se", "2a", 0.6791, 0, 0.5337], ["Se", "2a", 0.9121, 0, 0.2988]], "relaxed_in": "r²SCAN+rVV10", "starting_structure": "a calculated one from the Materials Project"}, "ground_state": {"method": "r²SCAN+rVV10", "program": "dft", "energy_above_hull_meV_per_atom": 18, "magnetic_order": "none"}, "notes_on_the_results": {"notes": ["A polar vibration is so soft that the coupling depends on small errors in the forces. The lowest polar one lies at 24 cm⁻¹, and its kinetic energy is 69% Se and 22% In. Adding (2.5 meV)² to the square of each vibration's energy changes the coupling by more than our limit of 8%.", "ε∞ is 7.97 and ε₀ is 13.3, and 1/ε∞ − 1/ε₀, as a mean over directions, is 0.0481. The longitudinal polar modes that screen most lie between 3 and 31 meV. One mean stands for them only roughly. Of all this, only ε∞ counts as a value.", "Electrons, at Γ: the conductivity mass is 0.096, and α uses ⟨√m⟩² = 0.097. Summed over the polar modes, α is 0.50, and with a mean phonon of 15 meV the length √(ħ/2mω) is 51.6 Å. The polaron is bound by 7.4 meV, and its mass is 0.10. None of these numbers for the electrons counts as a value, since they rest on that soft vibration.", "Holes, at a point near k = (0.7, 0, −0.14): the conductivity mass is 0.79, and α uses ⟨√m⟩² = 1.2. Summed over the polar modes, α is 1.56, and with a mean phonon of 16 meV the length √(ħ/2mω) is 14.2 Å. The polaron is bound by 25.4 meV, and its mass is 1.4. With the band's anisotropy, the coupling is taken to add to the polaron's mass as α = 2.69 would in a round band. By direction and band, the masses run from about 0.31 to 4.4 or more, so one mass stands for them only roughly. None of these numbers for the holes counts as a value, since they rest on that soft vibration.", "With so narrow a calculated gap, ε∞ and a light band's mass can be far off, and the polarons' values with them.", "The remaining notes are on the crystal's structure and ground state.", "In r²SCAN+rVV10, a gap as narrow as this crystal's is often half the real one, or less."]}, "run_times": {"this_property": ["r²SCAN+rVV10 finite-difference Γ-point phonons with their ground state, 2 runs (7 atoms): 2.6 min (200 k-points) and 7.8 min (768 k-points) on 16 vCPUs (AMD EPYC).", "r²SCAN DFPT permittivity and Born charges with their ground state (7 atoms, 200 k-points, further k-points of its own for the field's response): 80 s on 16 vCPUs (AMD EPYC).", "r²SCAN+rVV10 single point with band energies, 2 runs (7 atoms, 120 k-points): 10 s (bands at 105 k-points) and 14 s (bands at 197 k-points) on 16 vCPUs (AMD EPYC).", "r²SCAN+rVV10 single point with band energies, 2 runs (7 atoms, 120 k-points, bands at 1 k-point): 9 to 10 s each on 4 vCPUs (AMD EPYC).", "Together these used 3.3 vCPU-hours."]}}